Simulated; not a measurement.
{"formula": "Ce2PbH2", "space_group": "I4/mmm", "property": "optical response and colour of a metal", "method": {"name": "r²SCAN", "program": "dft", "known_error": "In our tests on 21 metals, its reflectance near 633 nm missed the measured one by 4 percentage points in the median, but by 19 to 28 in copper, TiN and AuAl₂, and in an earlier test by 38 in VN."}, "notes": ["The spectrum is that of independent particles, without local fields or spin–orbit coupling. The free electrons' damping isn't calculated, but taken as 0.1 eV. The transitions between bands are smeared by 0.1 eV, and their lifetimes, which would smooth peaks and dips, are left out.", "A reflectance is a flat surface's at normal incidence, and the colour is that of its mirror reflection in daylight. They and ε are means over polarisations. The film is free-standing and has that mean ε, and the sunlight is AM1.5G. The sphere is far smaller than the wavelength, and a value for a range is a mean over photon energy. The dip is the lowest clear local minimum from 390 to 750 nm, and its place is only rough.", "These are the figures of the magnetic order that is given, and can change much with that order. The plasma energy and colour can be far off if the moments are false. Correlation, which makes the electrons of a narrow f band heavier, is left out, so the real plasma energies are probably lower. r²SCAN misplaces the f levels of Ce, so the transitions from or to them are unreliable.", "The remaining notes are on the crystal's structure and ground state.", "r²SCAN leaves the 4f electron of trivalent Ce at the Fermi level, which can make an insulator a metal. A partly filled 4f shell has several states in r²SCAN, and a calculation can end in one that is up to 0.1 eV per atom above the lowest.", "r²SCAN can give a metal moments that are too large, or that the real one lacks, and can choose the wrong order."], "caution": "Some of these results are doubtful; see the notes after them.", "values": {"unscreened_plasma_energy_of_free_electrons_eV": null, "polarisation_of_plasmon_and_onset": "none, as they are those of the mean ε", "lowest_plasmon_eV": null, "interband_onset_eV": null, "reflectance_percent": {"450 nm": 51, "550 nm": 49, "633 nm": 47, "650 nm": 47}, "permittivity_at_633_nm": {"ε1": 6.6, "ε2": 17}, "dip_in_reflectance": {"wavelength_nm": 660, "reflectance_percent": 46}, "interband_ε2": {"0.5 eV": 24, "0.75 eV": 24, "1 eV": 27, "1.25 eV": 24, "1.5 eV": 22, "2 eV": 18, "3 eV": 13, "5 eV": 6.0}, "colour_CIELAB": {"L*": 75, "a*": -2, "b*": -2, "C*": 3}, "sunlight_absorbed_by_an_opaque_piece_percent": 50, "daylight_through_a_10_nm_film_percent": 24, "width_of_hyperbolic_range_eV": 0.0, "absorption_of_a_small_sphere_in_water_um2_per_um3": {"400 to 700 nm": 15, "700 to 1350 nm": 5.0}, "mean_interband_ε2_from_800_to_2500_nm": 24}, "structure": {"cell": {"a": 4.221, "c": 11.173}, "sites": [["Ce", "4e", 0, 0, 0.347], ["Pb", "2a", 0, 0, 0], ["H", "4d", 0, 0.5, 0.25]], "relaxed_in": "r²SCAN", "starting_structure": "a calculated one from the Open Quantum Materials Database"}, "ground_state": {"method": "r²SCAN", "program": "dft", "energy_above_hull_meV_per_atom": 0, "magnetic_order": "antiferromagnetic"}, "notes_on_the_results": {"notes": ["In this method it is a semimetal, whose few free carriers depend on how the Fermi level is smeared. Their plasma energy comes out about 1.4 eV (1.3 across c and 1.6 along c), which is too rough to count as a value, and the plasmon gets none either.", "Up to 8 eV, the mean ε₂ of the transitions between bands has local peaks of 27 at 0.9 eV, 6.6 at 5.7 eV and 4.9 at 7.3 eV. It is already over 1 at 0.3 eV, the lowest energy that is looked at, so no onset is given.", "At 633 nm, depending on the polarisation, it reflects 46% across c and 49% along c, a contrast of 3 points.", "The absorption of a small sphere of it in water has no strong, clear peak between 0.5 and 5 eV, but rises to 79 μm² per μm³ by 5 eV. The sphere's plasmon needs ε₁ near −3.5 and a small ε₂.", "From 5.24 eV to 5.70 eV, ε₁ is negative for one polarisation and positive for another, and that is the widest of several such stretches. But to count as hyperbolic it has to be larger in size than ε₂ in both, and no such range is 0.05 eV wide. Within that stretch it comes nearest at 5.52 eV, where ε is 0.95 + 6.3i across c and −2.1 + 4.8i along c."]}, "run_times": {"this_property": ["r²SCAN single point with independent-particle optics (10 atoms, 512 k-points, 106 empty bands, k·p interpolation between the k-points, spin-polarised): 47 min on 16 vCPUs (Intel Xeon)."]}}